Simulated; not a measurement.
{"formula": "Sr3Y3ScTe8", "space_group": "R-3m", "property": "plasma frequency and Fermi velocity", "method": {"name": "r²SCAN+rVV10", "program": "The DFT code and BoltzTraP2 26.3.1", "known_error": "In our tests on 28 metals, its plasma frequencies missed the measured ones by 13% in the median and were mostly too high, most of all in the magnets Fe and FeSn, at 1.7 and 2.6 times the measured."}, "notes": ["BoltzTraP2 interpolated the bands from 146 irreducible k-points. The sums over the Fermi surface are at 300 K, without spin–orbit coupling. The plasma frequency is Drude's, unscreened. All electrons are taken to have one mean free path λ, which isn't calculated. Correlations that make electrons heavier are left out."], "values": {"plasma_frequency_eV": 2.79, "rms_fermi_velocity_1e5_m_per_s": 5.47, "resistivity_times_mean_free_path_1e-16_ohm_m2": 35.9, "lowest_plasma_frequency_eV": 2.47, "highest_plasma_frequency_eV": 2.93, "resistivity_times_mean_free_path_along_best_axis_1e-16_ohm_m2": 33.6, "resistivity_times_mean_free_path_along_worst_axis_1e-16_ohm_m2": 41.6}, "structure": {"cell": {"a": 8.789, "c": 22.682}, "sites": [["Sr", "9d", 0.5, 0, 0.5], ["Y", "9e", 0.5, 0, 0], ["Sc", "3a", 0, 0, 0], ["Te", "6c", 0, 0, 0.2559], ["Te", "18h", 0.1639, 0.8361, 0.0752]], "relaxed_in": "r²SCAN+rVV10", "starting_structure": "a calculated one from the Alexandria database"}, "ground_state": {"method": "r²SCAN+rVV10", "program": "dft", "energy_above_hull_meV_per_atom": 42, "magnetic_order": "none"}, "notes_on_the_results": {"notes": ["The plasma frequency is 2.93 eV in the ab plane and 2.47 along c, with a root mean square of 2.79. On their own k-mesh, these sums have 0.33 states per eV and atom at the Fermi level.", "The resistivity times λ is 33.6 × 10⁻¹⁶ Ω m² in the ab plane and 41.6 along c, with a harmonic mean of 35.9.", "The remaining notes are on the crystal's structure and ground state.", "The ground state's Fermi level lies about 0.8 eV above a gap of about 1.1 eV, with 2 electrons between them for every 15 atoms."]}, "run_times": {"this_property": ["r²SCAN+rVV10 single point with band energies, 5 runs (15 atoms, 98 k-points): from 9 s (bands at 24 k-points) to 50 s (bands at 320 k-points) on 16 vCPUs (AMD EPYC), summing to 2.4 min.", "BoltzTraP2, band interpolation and Boltzmann transport, 3 runs (15 atoms, 6 bands): from 2 s (24 irreducible k-points) to 3 s (146 irreducible k-points) on 4 vCPUs (Intel Xeon), summing to 7 s.", "Together these used 38 vCPU-minutes."]}}